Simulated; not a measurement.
{"formula": "In2GaTiBr6", "space_group": "P-1", "property": "effective masses", "method": {"name": "r²SCAN+U+rVV10 without spin–orbit coupling or phonons, as the bare bands' conductivity masses, averaged over each edge's carriers at 300 K", "program": "The DFT code and BoltzTraP2 26.3.1", "known_error": "We have no test on magnets, whose masses depend strongly on the functional and the U."}, "notes": ["A carrier's mass is the harmonic mean over directions.", "The distance to the next band is the least at one k-point, among the states within 0.1 eV of the edge.", "A density-of-states mass is that of one band with both spins which would hold as many carriers.", "Spin–orbit coupling on its heavy atoms can change the masses markedly.", "The moments are held in their order, which a real crystal may have lost at 300 K. Another order, even of nearly the same energy, can halve or double a heavy mass.", "These masses can depend strongly on the U, and with the same U two codes differed by a quarter in one of our tests. Real carriers in such a crystal may hop as small polarons, which are left out.", "Coordinates of k are in the reciprocal axes of the conventional cell.", "The remaining notes are on the crystal's structure and ground state.", "In our tests on five chlorides and bromides, the gap in r²SCAN with a U was up to 1.5 eV too narrow.", "r²SCAN+U+rVV10 can choose the wrong magnetic order, or give one to a crystal that really has none.", "A U can give moments to a compound with one d electron that really has none, as it does the metal SrVO₃, and VO₂, whose ions really pair.", "With a U, an order of the d orbitals can distort a crystal far more than it really does."], "caution": "The crystal's structure or ground state is in some doubt; see the notes after the results.", "values": {"electron_mass_mₑ": 2.6, "electron_masses_by_direction_mₑ": {"at 15° from b": 1.4, "at 20° from [1−11]": 2.9, "at 17° from the normal to the bc plane": 9.5}, "electron_density_of_states_mass_mₑ": 1.9, "effective_density_of_conduction_states_at_300_K_per_cm3": 6.8e+19, "conduction_bottom_at": "zone-boundary point k = (0.5, 0, 0)", "distance_to_the_next_conduction_band_of_its_spin_eV": 0.04, "distance_to_the_conduction_bottom_of_the_other_spin_eV": 0.66, "hole_mass_mₑ": 1.6, "hole_masses_by_direction_mₑ": {"at 15° from a": 0.9, "at 21° from [1−10]": 1.9, "at 9° from the normal to the ab plane": 4.2}, "hole_density_of_states_mass_mₑ": 1.5, "effective_density_of_valence_states_at_300_K_per_cm3": 4.5e+19, "valence_top_at": "near k = (0.54, 0.5, 0.39)", "distance_to_the_next_valence_band_of_its_spin_eV": 0.45, "distance_to_the_valence_top_of_the_other_spin_eV": 0.51}, "structure": {"cell": {"a": 7.254, "b": 7.255, "c": 7.324, "alpha": 66.93, "beta": 66.82, "gamma": 67.29}, "sites": [["In", "2i", 0.2512, 0.2705, 0.255], ["Ga", "1a", 0, 0, 0], ["Ti", "1h", 0.5, 0.5, 0.5], ["Br", "2i", 0.1774, 0.6947, 0.3553], ["Br", "2i", 0.2962, 0.6434, 0.8206], ["Br", "2i", 0.3608, 0.179, 0.6962]], "relaxed_in": "r²SCAN+U+rVV10 (U = 1.4 eV on Ti)", "starting_structure": "a calculated one from the Alexandria database"}, "ground_state": {"method": "r²SCAN+U+rVV10", "program": "dft", "energy_above_hull_meV_per_atom": 67, "magnetic_order": "ferromagnetic", "kind_of_order_is_decided_in_this_method": false}, "notes_on_the_results": {"notes": ["The remaining notes are on the crystal's structure and ground state.", "The crystal's relaxation moved far from the starting structure.", "The crystal's relaxation began in space group R3 with 10 atoms in the primitive cell, and didn't keep that symmetry.", "The magnetic order is undecided, since the lowest states are too close to rank with confidence. The spins lie 7.3 Å or more apart and hardly couple, so they would be paramagnetic at all but the lowest temperatures.", "The gap depends on the order: in r²SCAN+U+rVV10 and on the same k-points, another state, with opposed spins and no net moment, has a gap that is 0.15 eV wider."]}, "run_times": {"this_property": ["r²SCAN+U+rVV10 single point with band energies, 5 runs (10 atoms, 144 k-points, spin-polarised): from 20 s (bands at 88 k-points) to 2.4 min (bands at 281 k-points) on 16 vCPUs, summing to 5.2 min.", "BoltzTraP2, band interpolation and Boltzmann transport (10 atoms, 3 bands, 595 irreducible k-points): 7 s on 4 vCPUs (AMD EPYC).", "Together these used 84 vCPU-minutes."]}}